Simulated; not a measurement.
{"formula": "TiNb3O6", "space_group": "R-3", "property": "point defect", "of": {"defect": "O vacancy", "site": ["O", "18f", 0.0273, 0.2068, 0.6731]}, "method": {"name": "HSE06 supercell at one k-point, with the atoms held where r²SCAN left them after a search in PBEsol, and corrected for its size", "program": "VASP 6.6.1, with our DFT code for the band gap and the permittivities, and pydefect 0.10.1 for the correction", "known_error": "Seven anion vacancies' levels were 0.5 eV from measured ones on average."}, "notes": ["Charges from +2 to −2 were calculated, in a supercell of 80 atoms whose images lie 10.3 Å apart. There, at one mean-value k-point, away from Γ, VASP relaxed eleven defect structures with PBEsol, and then, with r²SCAN, the best at each charge that the defect held. A relaxation stops, often at its first step in the second functional, once it is predicted to gain under 4 meV more in the first or 8 meV in the second, and that gain is counted. One that runs out of steps may have up to 50 meV left. The size correction (after Kumagai and Oba) uses a static permittivity of 17 to 25 by axis. Of two sites it is on the one that is lowest at a charge of 0, by 0.48 eV in PBEsol. Its other charges were started only there, and on another site its levels may differ."], "caution": "Some of these results are doubtful; see the notes after them.", "values": {"host_band_gap_eV": 1.36, "stable_charges": null, "transition_levels": [{"charges": "+1/0", "above_valence_band_eV": null, "below_conduction_band_eV": null}]}, "structure": {"cell": {"a": 7.924, "c": 14.418}, "sites": [["Ti", "6c", 0, 0, 0.2264], ["Nb", "18f", 0.0215, 0.2172, 0.4222], ["O", "18f", 0.0273, 0.2068, 0.6731], ["O", "18f", 0.0759, 0.237, 0.1664]], "relaxed_in": "r²SCAN", "starting_structure": "a calculated one from the Materials Project"}, "ground_state": {"method": "r²SCAN", "program": "our DFT code", "energy_above_hull_meV_per_atom": 0, "magnetic_order": "none"}, "notes_on_the_results": {"notes": ["VASP then ran HSE06 on three of the defect's structures and on the perfect cell, with the atoms held. Those are the states that were stable in r²SCAN or might become so, and the hybrid hasn't tested any other charge. The valence-band top is the perfect cell's highest level, moved by r²SCAN's step from its k-point to the true top, and the gap of 1.4 eV is HSE06's by our DFT code.", "A charge of −2 isn't counted, since its last carriers are probably the band's own, which only so small a cell holds near the defect.", "As the Fermi level rises through the gap, the defect's charge seems to go from +1 to 0, then −2. (+1/0) isn't settled, and came out 0.36 eV above the valence-band top and 1.01 eV below the conduction-band bottom. (0/−2) isn't settled: at a charge of −1, its hole might trap itself in so polar a crystal, and no distortion that would trap it was calculated. Whatever that state's energy, the charges 0 and −2 cross 1.22 eV above the valence-band top and 0.14 eV below the conduction-band bottom. The charge of 0 may not be stable at all, since the state at a charge of −1 may lie lower.", "Counting from the valence-band top, the study from r²SCAN's energies, in the same gap, has (+1/0) at 0.31 eV.", "At a charge of 0, its 3 nearest Nb (at first 2.07 to 2.21 Å away) move about 0.05 Å inwards, and its nearest Ti (at first 2.12 Å away) moves about 0.05 Å outwards. At a charge of +1, with one unpaired electron and 66% of the atoms' spin on four Nb and one Ti, its 3 nearest Nb (at first 2.07 to 2.21 Å away) move by under 0.05 Å on average, and its nearest Ti (at first 2.12 Å away) moves about 0.1 Å outwards. At a charge of −2, its 3 nearest Nb (at first 2.07 to 2.21 Å away) move about 0.05 Å inwards, and its nearest Ti (at first 2.12 Å away) moves by under 0.05 Å on average.", "At a charge of −2 a carrier has a wide orbital, which in so small a cell gains up to 0.13 eV too much by exchange with itself, so it may be bound that much less.", "The remaining notes are on the crystal's structure and ground state.", "At its size, the gap in r²SCAN is typically 20 to 40% too narrow, by our tests, and can be under half the real one."]}, "run_times": {"this_property": ["Our DFT code, r²SCAN single point (20 atoms, 50 k-points): 8 s on 4 vCPUs (AMD EPYC).", "Our DFT code, HSE06 single point (20 atoms, 4×4×4 k-mesh): 51 s on 16 vCPUs (AMD EPYC).", "Our DFT code, r²SCAN single point with band energies (20 atoms, 80 k-points, bands at 4 k-points): 9 s on 4 vCPUs (AMD EPYC).", "Our DFT code, r²SCAN DFPT Γ-point phonons, permittivity and Born charges with their ground state (20 atoms, 80 k-points, 80-point k-mesh for the density and further k-points of its own for the field's response): 44 s on 16 vCPUs (AMD EPYC).", "pydefect, finite-size charge corrections, 13 runs: 2 to 3 s each on 4 vCPUs, summing to 29 s.", "Its runs, timed or not, include those on the perfect crystal, and the semilocal search for the defect's structures."]}}